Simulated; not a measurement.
{"formula": "Nb6MnSn", "space_group": "Pm-3", "property": "optical response and colour of a metal", "method": {"name": "r²SCAN", "program": "dft", "known_error": "In our tests on 21 metals, its reflectance near 633 nm missed the measured one by 4 percentage points in the median, but by 19 to 28 in copper, TiN and AuAl₂, and in an earlier test by 38 in VN."}, "notes": ["The spectrum is that of independent particles, without local fields or spin–orbit coupling. The free electrons' damping isn't calculated, but taken as 0.1 eV. The transitions between bands are smeared by 0.1 eV, and their lifetimes, which would smooth peaks and dips, are left out.", "A reflectance is a flat surface's at normal incidence, and the colour is that of its mirror reflection in daylight. They and ε are means over polarisations. The film is free-standing and has that mean ε, and the sunlight is AM1.5G. The sphere is far smaller than the wavelength, and a value for a range is a mean over photon energy.", "These are the figures of the magnetic order that is given, and can change much with that order. The plasma energy and colour can be far off if the moments are false.", "The lowest plasmon is taken as the first energy at which ε₁ rises through zero with an ε₂ under 2, or under 5 if that zero is sharp. The strongest peak of energy loss can lie far higher. Over 8 eV ε₁ often grazes zero, so the plasmon can be many eV wide, and another zero could have counted. Its energy hasn't been tested against measurement.", "The remaining notes are on the crystal's structure and ground state.", "r²SCAN can give a metal moments that are too large, or that the real one lacks, and can choose the wrong order."], "structure": {"cell": {"a": 5.237}, "sites": [["Nb", "6f", 0.2418, 0, 0.5], ["Mn", "1a", 0, 0, 0], ["Sn", "1b", 0.5, 0.5, 0.5]], "relaxed_in": "r²SCAN", "starting_structure": "a calculated one from the Alexandria database"}, "values": {"unscreened_plasma_energy_of_free_electrons_eV": 2.89, "lowest_plasmon_eV": 19.3, "interband_onset_eV": null, "reflectance_percent": {"450 nm": 58, "550 nm": 60, "633 nm": 66, "650 nm": 66}, "permittivity_at_633_nm": {"ε1": -9.5, "ε2": 30}, "interband_ε2": {"0.5 eV": 95, "0.75 eV": 79, "1 eV": 69, "1.25 eV": 54, "1.5 eV": 42, "2 eV": 28, "3 eV": 16, "5 eV": 10}, "plasmonic_quality_−ε1/ε2_at_633_nm": 0.31, "colour_CIELAB": {"L*": 83, "a*": 2, "b*": 4, "C*": 4}, "sunlight_absorbed_by_an_opaque_piece_percent": 35, "daylight_through_a_10_nm_film_percent": 17, "absorption_of_a_small_sphere_in_water_um2_per_um3": {"400 to 700 nm": 13, "700 to 1350 nm": 3.0}, "mean_interband_ε2_from_800_to_2500_nm": 68}, "ground_state": {"method": "r²SCAN", "program": "dft", "energy_above_hull_meV_per_atom": 14, "magnetic_order": "ferromagnetic"}, "notes_on_the_results": {"notes": ["The mean ε₁ first rises through zero at 0.34 eV, but with an ε₂ of 122 that is too damped to count as a plasmon. The lowest zero that is sharp, or has little loss, is the plasmon at 19.30 eV.", "The mean ε₂ of the transitions between bands is already over 1 at 0.3 eV, the lowest energy that is looked at, so no onset is given. A clear window, in which it stays under 1 just above the plasmon, is looked for only where the plasmon lies under 5 eV.", "The absorption of a small sphere of it in water has no strong, clear peak between 0.5 and 5 eV, but rises to 53 μm² per μm³ by 5 eV. The sphere's plasmon needs ε₁ near −3.5 and a small ε₂."]}, "run_times": {"this_property": ["r²SCAN single point with independent-particle optics (8 atoms, 686 k-points, 134 bands, k·p interpolation between the k-points, spin-polarised): 1.8 min on 4 vCPUs (AMD EPYC)."]}}